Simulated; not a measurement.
{"formula": "Y2IrPtSi4", "space_group": "Amm2", "property": "core-level shift in X-ray photoemission", "of": {"line": "Y 3d", "reference": "yttrium, in space group 194"}, "method": {"name": "r²SCAN without spin–orbit coupling, with a core electron lifted to the Fermi level on one atom in a supercell of 48 atoms, and the valence electrons relaxed (ΔSCF). Our own script subtracts the reference crystal's result", "program": "VASP 6.6.1", "known_error": "In our tests on 43 lines of metals it missed the measured shifts by 0.3 eV on average, and Pd's and Pt's in intermetallics were about 0.6 too high."}, "notes": ["The sites of Y are numbered as the structure lists them, and a value without a site is the mean over its atoms.", "A positive shift is a higher binding energy than the reference's. The initial-state part is from the level's depth in the ground state, and the screening part is positive where the hole is screened less well than in the reference. Satellites, vibrations and surfaces are left out.", "The level's depth is from the crystal's own cell, and the screening part from two runs of the supercell with the same settings, with the hole and without. There the hole's atom is a species of its own, and the others may have softer PAW files.", "The reference was calculated at its measured structure."], "structure": {"cell": {"a": 4.166, "b": 4.131, "c": 16.723}, "sites": [["Y", "2a", 0, 0, 0], ["Y", "2b", 0.5, 0, 0.2094], ["Ir", "2a", 0, 0, 0.7833], ["Pt", "2b", 0.5, 0, 0.4311], ["Si", "2a", 0, 0, 0.355], ["Si", "2a", 0, 0, 0.6435], ["Si", "2b", 0.5, 0, 0.5719], ["Si", "2b", 0.5, 0, 0.8534]], "relaxed_in": "r²SCAN", "starting_structure": "a calculated one from the Open Quantum Materials Database"}, "values": {"binding_energy_from_the_fermi_level_eV": 156.24, "binding_energy_shift_eV": 0.44, "initial_state_part_eV": 0.11, "screening_part_eV": 0.33, "binding_energy_from_the_fermi_level_by_site_eV": {"Y1": 156.31, "Y2": 156.18}, "binding_energy_shift_by_site_eV": {"Y1": 0.5, "Y2": 0.38}, "initial_state_part_by_site_eV": {"Y1": 0.2, "Y2": 0.02}, "screening_part_by_site_eV": {"Y1": 0.3, "Y2": 0.35}, "counted_from": "the Fermi level", "reference_counted_from": "the Fermi level"}, "ground_state": {"method": "r²SCAN", "program": "our DFT code", "energy_above_hull_meV_per_atom": 22, "magnetic_order": "none"}, "run_times": {"this_property": ["VASP, r²SCAN ground state with its core levels, 2 runs: 54 s (2 atoms, 3,888 k-points) and 83 s (8 atoms, 576 k-points) on 16 vCPUs.", "VASP, r²SCAN ΔSCF core-level binding energy from a ground state and a core-hole run, 3 runs: from 9.4 min (36 atoms, 3×3×3 k-mesh) to 16 min (48 atoms, 36 k-points) on 16 vCPUs, summing to 41 min.", "Together these used 12 vCPU-hours.", "Its runs, timed or not, include those on its reference."]}}